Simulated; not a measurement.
{"material": "amorphous SiO₂/largely crystalline HfO₂ with an oxide layer of 50% Ce and 50% W", "family": "dipole layers between amorphous silica and largely crystalline hafnia", "design": {"dopant": "Ce", "codopant": "W", "share": 50}, "added_cations_1e14_per_cm2": {"Ce": 3.63, "W": 3.63}, "method": "Learned potentials made this structure. NEP89 quenched the two films, and PET-MAD relaxed them, and then, with every mass set to 25 u, melted the middle of the stack at 5000 K, held it at 3200 K for 4.5 ps, cooled it to 1400 K in 9 ps and then to 100 K, and relaxed it. r²SCAN at 500 eV (PAW, Γ point, dipole correction) then relaxed it for up to 12 steps, towards 0.12 eV/Å. Atoms tagged 0 stayed where the potentials put them, and those tagged 2 moved as one body. The undoped stacks' and crystalline oxides' values were calculated beforehand in the DFT code, with the same PAW files. A threshold shift is the vacuum step of a blank, which is the same stack with a layer of HfO₂, less this stack's.", "check_against_measurements": "This method missed its check: for six elements, differences between mean shifts were 0.32 V off, where 0.25 was allowed and predicting no change gives 0.44. That supports a large change's direction, and not its size. The other quantities are unchecked. No measured shift was compared for Ce. No measured shift was compared for W.", "limits": "There is no silicon channel, gate metal or fixed charge, and the layer was put at the interface by hand. The potentials have no explicit long-range electrostatics. PET-MAD's energies favour large dipoles more than r²SCAN's do, so it probably exaggerates differences between layers. The slab's free faces can set its gap. The melt's height is fixed by an assumed volume for each oxide, which the added thickness mostly repeats.", "note": "This is one small glass. Its step scatters from glass to glass by 0.6 to 1.2 V, depending on the layer, so only the mean of many is a prediction. A state's shares are as the DFT code divides it among the atoms, and another division would give other shares.", "zero_of_the_shifts": "The blank only adds HfO₂ to HfO₂, which should shift nothing, yet its vacuum step lies 0.26 ± 0.05 V from that of the stack with no layer, for an unknown cause. So the zero of these shifts is unsure by about that much, and those from the blank were mostly more negative than the measured ones.", "threshold_shift_of_all_cells_V": {"mean": -0.465, "standard_error": 0.059, "cells": 124, "mean_from_the_stack_with_no_layer": -0.196}, "r2SCAN": {"vacuum_step_hafnia_less_silica_eV": -1.432, "slab_gap_eV": 0.72, "highest_filled_state_shares": {"Si": 0.0, "O": 0.89, "Hf": 0.04, "W": 0.0, "Ce": 0.06}, "lowest_empty_state_shares": {"Si": 0.0, "O": 0.04, "Hf": 0.0, "W": 0.0, "Ce": 0.96}, "threshold_shift_V": -0.409, "largest_force_left_eV_per_angstrom": 0.092, "dopants": {"Ce": {"effective_coordination_number": 5.13, "oxygen_bond_angstrom": 2.259, "share_of_its_oxygens_on_Si": 0.35, "share_of_its_oxygens_on_Hf": 0.4}, "W": {"effective_coordination_number": 4.54, "oxygen_bond_angstrom": 1.839, "share_of_its_oxygens_on_Si": 0.2, "share_of_its_oxygens_on_Hf": 0.45}}, "Si_O_Si_bridges": 44, "oxygens_on_one_Si": 9, "O_O_bonds": 0}, "structure_from_the_learned_potentials": {"cell_angstrom": [10.5, 10.5, 30.0], "elements": "Si O O O O Si Si O O O Si O Si O O Si Si O Si Si O O O O O O O Si O O Si O O O O O O O Si O Si Si O O Si O Si O O O O Si O O O O Si O O O Si O O Si O O Si O O Si Si Si O O O O Hf O O Hf Hf O O O O O Hf O O O O O Hf O O O Hf O O O O O O Hf O O Hf Hf Hf O O O O O Hf O O Hf Hf Hf O O Hf O O Hf O O O O Hf Hf O O Hf O Hf O Hf Hf O Hf Hf O O W W O O Ce O Ce O O O W O Ce O W O O O O O O O O Ce O O O", "tags": "1111101001001000110101010100110100111100100110101001001000011110010110111121112112111211121211222122111121221212211111122222212121221122221222221111111111111111111111111111", "positions_angstrom": [[8.412, 6.19, 12.4], [8.74, 0.626, 10.332], [2.77, 8.842, 10.0], [7.597, 2.781, 11.159], [0.524, 4.578, 12.479], [1.683, 9.349, 5.948], [9.096, 7.038, 9.581], [3.358, 4.165, 8.544], [4.925, 0.256, 5.705], [2.671, 6.044, 13.159], [9.61, 0.079, 6.132], [5.833, 0.377, 8.172], [3.031, 1.658, 11.396], [0.012, 7.313, 8.824], [5.95, 8.423, 5.376], [5.747, 9.278, 8.442], [8.651, 2.203, 10.03], [4.036, 1.826, 12.662], [7.364, 8.308, 6.22], [8.06, 3.044, 12.713], [2.105, 6.207, 7.791], [0.705, 5.792, 14.852], [8.967, 1.576, 5.954], [1.78, 2.666, 11.462], [4.511, 8.769, 7.497], [5.424, 8.688, 9.898], [7.072, 8.589, 7.803], [4.584, 9.181, 5.903], [9.983, 3.148, 10.304], [2.51, 0.147, 11.868], [1.116, 0.447, 8.253], [9.254, 2.012, 13.103], [8.209, 4.13, 6.644], [3.106, 8.949, 5.225], [8.854, 7.924, 18.497], [7.083, 7.148, 12.484], [6.94, 2.816, 13.915], [8.103, 9.66, 12.494], [8.014, 2.541, 6.876], [8.266, 6.064, 8.545], [2.883, 7.629, 12.879], [0.682, 6.831, 7.42], [0.907, 7.991, 6.341], [10.47, 9.799, 11.783], [8.971, 9.746, 11.111], [1.533, 2.036, 8.238], [0.768, 3.835, 11.033], [8.243, 2.182, 8.448], [1.474, 4.968, 10.094], [2.145, 10.183, 7.26], [6.48, 2.259, 6.468], [1.587, 9.519, 11.025], [10.131, 0.107, 7.69], [10.202, 5.732, 6.764], [9.343, 7.023, 13.44], [7.892, 6.78, 6.051], [8.597, 5.654, 6.995], [3.987, 2.076, 7.278], [8.492, 9.428, 5.813], [9.111, 6.158, 10.941], [10.047, 6.957, 14.896], [3.802, 6.433, 9.792], [8.246, 4.662, 12.87], [5.31, 1.259, 6.909], [0.48, 10.253, 5.254], [3.591, 1.847, 9.879], [3.064, 2.584, 8.476], [1.05, 10.47, 9.766], [8.65, 8.517, 10.101], [2.675, 5.5, 9.111], [4.044, 7.943, 10.372], [1.516, 5.04, 13.665], [5.33, 4.379, 19.416], [5.164, 3.924, 15.53], [1.918, 9.197, 22.961], [3.294, 1.893, 15.72], [0.162, 8.978, 18.821], [0.434, 8.306, 15.032], [8.916, 9.197, 22.96], [7.546, 7.092, 17.207], [1.67, 6.742, 20.693], [3.668, 8.871, 24.774], [5.296, 0.163, 18.932], [2.285, 3.826, 14.436], [0.201, 0.381, 21.107], [1.913, 1.225, 22.76], [2.045, 1.133, 20.684], [0.191, 5.296, 21.098], [3.554, 5.528, 21.064], [5.417, 3.946, 22.96], [6.489, 8.756, 17.313], [8.918, 3.949, 22.963], [8.637, 6.784, 20.421], [1.299, 0.6, 14.648], [3.666, 1.178, 24.714], [0.166, 6.43, 24.725], [3.668, 10.31, 23.243], [9.431, 3.051, 20.097], [7.167, 6.429, 24.719], [1.918, 3.949, 22.958], [2.054, 8.523, 19.806], [1.514, 3.008, 20.097], [3.688, 10.399, 21.066], [5.514, 1.178, 20.663], [0.17, 3.619, 24.773], [10.383, 7.809, 20.578], [5.417, 7.725, 24.35], [0.166, 10.312, 23.244], [5.611, 6.414, 20.47], [7.166, 3.619, 24.775], [4.491, 7.59, 19.371], [0.166, 8.873, 24.773], [8.915, 1.225, 22.763], [0.335, 3.34, 17.681], [3.396, 4.047, 19.636], [7.358, 5.164, 21.069], [3.832, 2.395, 20.619], [7.35, 3.921, 19.312], [8.728, 1.199, 20.632], [8.916, 7.725, 24.351], [8.918, 6.476, 22.766], [3.668, 6.429, 24.722], [5.416, 2.474, 24.349], [5.414, 1.224, 22.764], [0.166, 1.179, 24.716], [2.16, 7.69, 16.085], [7.165, 8.87, 24.774], [3.056, 8.456, 14.269], [5.415, 6.472, 22.766], [7.021, 7.75, 20.86], [8.917, 2.474, 24.349], [1.916, 7.726, 24.354], [5.597, 9.585, 13.825], [6.906, 6.098, 18.783], [0.167, 5.064, 23.251], [5.418, 9.196, 22.958], [3.668, 5.063, 23.249], [7.168, 1.178, 24.721], [3.749, 9.328, 18.885], [7.168, 5.061, 23.248], [1.916, 6.476, 22.769], [1.917, 2.474, 24.346], [7.168, 10.312, 23.247], [3.667, 3.62, 24.774], [3.188, 9.154, 16.943], [3.477, 3.96, 15.922], [7.069, 2.652, 15.772], [9.103, 10.349, 19.224], [8.18, 9.376, 15.006], [3.594, 0.372, 14.178], [1.623, 8.164, 12.038], [1.348, 1.283, 16.887], [7.142, 0.034, 21.167], [7.328, 3.925, 17.029], [2.063, 0.386, 18.797], [0.176, 4.16, 19.253], [7.593, 1.864, 18.652], [9.839, 0.084, 14.049], [5.98, 1.372, 16.283], [6.988, 8.51, 13.871], [8.572, 1.695, 15.833], [3.144, 5.749, 16.131], [9.027, 6.529, 16.025], [4.22, 7.805, 11.984], [6.936, 2.59, 20.833], [6.592, 7.321, 15.131], [3.168, 3.487, 17.655], [0.007, 10.318, 17.067], [7.455, 10.495, 17.73], [9.196, 5.229, 18.944], [0.941, 7.63, 17.581], [1.726, 5.369, 19.123]]}, "structure_after_r2SCAN": {"cell_angstrom": [10.5, 10.5, 30.0], "elements": "Si O O O O Si Si O O O Si O Si O O Si Si O Si Si O O O O O O O Si O O Si O O O O O O O Si O Si Si O O Si O Si O O O O Si O O O O Si O O O Si O O Si O O Si O O Si Si Si O O O O Hf O O Hf Hf O O O O O Hf O O O O O Hf O O O Hf O O O O O O Hf O O Hf Hf Hf O O O O O Hf O O Hf Hf Hf O O Hf O O Hf O O O O Hf Hf O O Hf O Hf O Hf Hf O Hf Hf O O W W O O Ce O Ce O O O W O Ce O W O O O O O O O O Ce O O O", "tags": "1111101001001000110101010100110100111100100110101001001000011110010110111121112112111211121211222122111121221212211111122222212121221122221222221111111111111111111111111111", "positions_angstrom": [[8.283, 6.205, 12.298], [8.733, 0.642, 10.347], [2.791, 8.894, 9.978], [7.583, 2.824, 11.106], [0.392, 4.6, 12.393], [1.683, 9.349, 5.948], [9.091, 7.051, 9.562], [3.358, 4.165, 8.544], [4.925, 0.256, 5.705], [2.61, 6.0, 13.041], [9.61, 0.079, 6.132], [5.833, 0.377, 8.172], [2.999, 1.655, 11.406], [0.012, 7.313, 8.824], [5.95, 8.423, 5.376], [5.747, 9.278, 8.442], [8.645, 2.209, 10.014], [3.984, 1.816, 12.695], [7.364, 8.308, 6.22], [7.996, 3.084, 12.668], [2.105, 6.207, 7.791], [0.579, 5.965, 14.683], [8.967, 1.576, 5.954], [1.764, 2.688, 11.479], [4.511, 8.769, 7.497], [5.434, 8.684, 9.898], [7.072, 8.589, 7.803], [4.584, 9.181, 5.903], [9.989, 3.129, 10.251], [2.489, 0.139, 11.861], [1.116, 0.447, 8.253], [9.164, 2.062, 13.132], [8.209, 4.13, 6.644], [3.106, 8.949, 5.225], [8.467, 8.321, 18.231], [6.94, 7.142, 12.273], [6.771, 2.863, 13.757], [8.036, 9.654, 12.437], [8.014, 2.541, 6.876], [8.266, 6.064, 8.545], [2.81, 7.595, 12.786], [0.682, 6.831, 7.42], [0.907, 7.991, 6.341], [10.452, 9.81, 11.802], [8.975, 9.756, 11.099], [1.533, 2.036, 8.238], [0.745, 3.83, 10.988], [8.243, 2.182, 8.448], [1.466, 4.966, 10.076], [2.145, 10.183, 7.26], [6.48, 2.259, 6.468], [1.566, 9.522, 11.002], [10.131, 0.107, 7.69], [10.202, 5.732, 6.764], [9.102, 7.139, 13.362], [7.892, 6.78, 6.051], [8.597, 5.654, 6.995], [3.987, 2.076, 7.278], [8.492, 9.428, 5.813], [9.096, 6.156, 10.91], [9.879, 7.071, 14.773], [3.792, 6.445, 9.783], [8.17, 4.703, 12.849], [5.31, 1.259, 6.909], [0.48, 10.253, 5.254], [3.569, 1.851, 9.894], [3.064, 2.584, 8.476], [1.013, 10.464, 9.761], [8.661, 8.532, 10.084], [2.675, 5.5, 9.111], [4.037, 7.959, 10.345], [1.364, 5.119, 13.551], [4.979, 4.566, 19.192], [4.96, 4.014, 15.313], [1.584, 9.391, 22.607], [3.081, 2.015, 15.629], [-0.161, 9.349, 18.706], [0.254, 8.435, 14.879], [8.583, 9.391, 22.606], [7.321, 7.252, 16.935], [1.344, 6.951, 20.364], [3.334, 9.065, 24.42], [4.913, 0.222, 18.67], [2.014, 3.885, 14.398], [-0.144, 0.502, 20.732], [1.58, 1.418, 22.406], [1.718, 1.332, 20.358], [-0.131, 5.471, 20.741], [3.199, 5.743, 20.757], [5.083, 4.139, 22.606], [6.083, 8.812, 16.976], [8.584, 4.143, 22.609], [8.276, 7.025, 20.146], [1.259, 0.653, 14.455], [3.333, 1.372, 24.36], [-0.168, 6.624, 24.37], [3.335, 10.504, 22.889], [9.023, 3.258, 19.536], [6.834, 6.623, 24.365], [1.584, 4.142, 22.604], [1.714, 8.806, 19.754], [1.13, 3.168, 19.675], [3.358, 10.62, 20.714], [5.271, 1.481, 20.272], [-0.164, 3.813, 24.419], [10.031, 8.03, 20.279], [5.083, 7.918, 23.996], [-0.168, 10.506, 22.89], [5.245, 6.612, 20.133], [6.832, 3.813, 24.421], [4.029, 7.704, 19.026], [-0.168, 9.066, 24.419], [8.581, 1.419, 22.409], [0.051, 3.694, 17.258], [3.039, 4.242, 19.391], [7.028, 5.411, 20.735], [3.48, 2.579, 20.326], [6.992, 4.108, 19.046], [8.392, 1.469, 20.322], [8.583, 7.919, 23.996], [8.584, 6.67, 22.412], [3.335, 6.622, 24.368], [5.083, 2.667, 23.995], [5.081, 1.418, 22.409], [-0.167, 1.372, 24.362], [1.971, 7.865, 15.97], [6.832, 9.064, 24.42], [2.91, 8.442, 14.165], [5.081, 6.666, 22.412], [6.634, 7.984, 20.479], [8.583, 2.667, 23.995], [1.582, 7.92, 23.999], [5.493, 9.568, 13.677], [6.558, 6.266, 18.447], [-0.166, 5.258, 22.896], [5.084, 9.389, 22.604], [3.334, 5.256, 22.894], [6.834, 1.372, 24.366], [3.34, 9.498, 18.669], [6.834, 5.255, 22.894], [1.582, 6.67, 22.415], [1.584, 2.668, 23.992], [6.835, 10.506, 22.892], [3.333, 3.814, 24.419], [2.98, 9.441, 16.629], [3.284, 4.129, 15.762], [6.761, 2.693, 15.603], [8.87, 10.851, 18.715], [8.002, 9.322, 14.93], [3.515, 0.372, 14.22], [1.559, 8.1, 11.915], [1.108, 1.56, 16.596], [6.837, 0.24, 20.772], [7.075, 3.97, 16.856], [1.597, 0.478, 18.496], [-0.162, 4.438, 18.853], [6.735, 2.0, 18.6], [9.716, 0.074, 14.098], [5.617, 1.394, 15.986], [6.881, 8.489, 13.686], [8.229, 1.718, 15.753], [2.977, 5.906, 16.004], [8.934, 6.632, 15.949], [4.176, 7.8, 11.958], [6.73, 2.864, 20.735], [6.456, 7.246, 14.898], [2.917, 3.609, 17.457], [-0.232, 10.612, 16.518], [6.947, 10.517, 17.59], [8.921, 5.573, 18.599], [0.766, 8.04, 17.484], [1.42, 5.582, 18.77]]}, "run_times": ["melt and quench of 2 cells with the learned potential PET-MAD, 64 runs (172 atoms): 3,196 to 5,453 s each on 4 vCPUs (AMD EPYC).", "r²SCAN relaxation, 128 runs (172 atoms): 432 to 8,788 s each on 16 vCPUs (AMD EPYC, Intel Xeon).", "HSE06 single point, 4 runs (172 atoms): 599 to 1,943 s each on 16 vCPUs (AMD EPYC, Intel Xeon)."]}